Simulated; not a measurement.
{"formula": "ICl3", "space_group": "P2_1/c", "property": "relaxed structure and formation energy", "method": {"name": "r²SCAN+rVV10", "program": "dft", "known_error": "On crystals of molecules or chains in our tests, it missed measured formation enthalpies by 0.07 eV per atom and volumes by 3% on average. Its competing phases and elements may have used any of our builds. Put on one zero, their energies agreed within 0.13 meV per atom in nine of ten, but about one magnetic run in fifty ended in another state."}, "notes": ["A learned potential took the relaxation's first steps, and DFT finished it. No distortion of lower symmetry was looked for, except any that an order of spins or orbitals brings, so the crystal may be unstable against one.", "The values with spin–orbit coupling rest on a further run, with no atom moved. All the others leave it out.", "The hull is built from a list of measured and predicted phases of these elements, in the same method. Most of those were relaxed by a learned potential and then loosely by DFT, which in a few left the potential's cell as it was.", "A label such as Cl1 counts that element's sites, in the structure's order.", "The formation energy is relative to solid I₂ and Cl₂ molecules.", "The gap of a halide in r²SCAN+rVV10 is typically 25 to 35% too narrow, by our tests."], "structure": {"cell": {"a": 5.685, "b": 12.338, "c": 7.247, "beta": 108.73}, "sites": [["I", "4e", 0.0509, 0.1597, 0.0186], ["Cl", "4e", 0.2517, 0.7474, 0.3042], ["Cl", "4e", 0.2936, 0.0775, 0.3212], ["Cl", "4e", 0.2935, 0.0869, 0.8313]], "relaxed_in": "r²SCAN+rVV10", "before_relaxation": {"source": "a guess, made by putting other elements into another crystal's structure, and relaxing or resizing it with learned potentials", "space_group": "P2_1/c", "cell": {"a": 6.11, "b": 12.851, "c": 7.242, "beta": 106.8}, "sites": [["I", "4e", 0.0651, 0.1611, 0.0302], ["Cl", "4e", 0.214, 0.7477, 0.2857], ["Cl", "4e", 0.2866, 0.0805, 0.3252], ["Cl", "4e", 0.2925, 0.0887, 0.8408]]}}, "values": {"formation_energy_eV_per_atom": -0.356, "energy_above_hull_meV_per_atom": 0, "cohesive_energy_eV_per_atom": 1.7, "band_gap_eV": 2.11, "gap_is_direct": false, "least_direct_gap_eV": 2.19, "density_g_per_cm3": 3.22, "volume_Å3_per_atom": 30.09, "magnetic_order": "none", "formation_energy_with_spin_orbit_eV_per_atom": -0.358, "band_gap_with_spin_orbit_eV": 2.09, "least_direct_gap_with_spin_orbit_eV": 2.17, "dimensions_of_bonding": 1, "is_polar": false, "nearest_neighbours_Å": {"I–Cl": 2.4}, "neighbours": {"I": "4 Cl (1 at 2.40, 1 at 2.41 and 2 at 2.68 Å)", "Cl1": "2 I at 2.68 Å (105° apart)", "Cl2": "1 I at 2.41 Å", "Cl3": "1 I at 2.40 Å"}, "lowest_mixture_of_other_formulas": [{"formula": "ICl2", "space_group": "P1", "share_of_atoms": 0.75, "formation_energy_eV_per_atom": -0.298, "structure_is_from": "OQMD"}, {"formula": "Cl2", "space_group": "Cmce", "share_of_atoms": 0.25, "formation_energy_eV_per_atom": -0.207, "structure_is_from": "the Materials Project"}], "energy_above_that_mixture_meV_per_atom": -80}, "measured": ["Measured on ICl3 (triclinic, P-1): density 3.2 g/cm³ (298 K).", "Measured on ICl3 (P-1): density 3.19 g/cm³.", "Measured on ICl3 (P-1): density 3.202 g/cm³ (269 K).", "Measured on ICl3 (P-1): formation enthalpy -88.5 kJ/mol (298 K).", "Measured on ICl3 (P-1): formation enthalpy -89.5 kJ/mol (298 K).", "Measured on I2Cl6 (triclinic, P-1): formation enthalpy -178 kJ/mol.", "Measured on ICl3 (P-1): volume 29.24 Å³/atom (123 K, diffraction).", "Measured on ICl3 (P-1): volume 30.47 Å³/atom (diffraction)."], "notes_on_the_results": {"notes": ["Through its 4 Cl, I shares corners with 2 I (I–Cl–I 105°).", "The strongest bonds, judged by their lengths, form chains, and the shortest contact between those is Cl–Cl at 3.46 Å.", "Another structure of this formula, a measured one (COD 2310749) in space group P-1, made of separate I₂Cl₆ molecules, lies 1 meV per atom above the crystal, which counts as a tie, and its volume is about 2% smaller.", "No moments survive from a start with parallel spins.", "The band gap is indirect, from a point near k = (0, 0.16, 0) to a point near k = (0.46, 0, −0.04). The least direct gap lies at a point near k = (0.35, 0.01, −0.05). Here k is in the reciprocal axes of the conventional cell."]}, "run_times": {"relaxation_and_ground_state": ["The learned potential PET-MAD, first guess at the structure, which DFT may not use (16 atoms): 10 s on 4 vCPUs (AMD EPYC).", "r²SCAN+rVV10 single point, 2 runs (16 atoms): 18 s (12 k-points) and 42 s (18 k-points, spin-polarised) on 4 vCPUs (Intel Xeon).", "r²SCAN+rVV10 relaxation, 2 runs (16 atoms): 11 s (90 k-points, 2 steps) and 19 s (18 k-points, 11 steps) on 16 vCPUs (Intel Xeon).", "r²SCAN+rVV10 single point with band energies, 6 runs (16 atoms, 24 k-points): from 6 s (bands at 15 k-points) to 13 s (bands at 72 k-points) on 16 vCPUs (Intel Xeon), summing to 51 s.", "r²SCAN+rVV10+SOC single point with band energies (16 atoms, 12 k-points, bands at 15 k-points): 22 s on 16 vCPUs (Intel Xeon).", "Together these used 32 vCPU-minutes."]}}